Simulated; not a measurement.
{"step": "cyclo[C(CHCH2)CHCHCHCH]* → cyclo[C(CCH2)CHCHCHCH]* + H*", "face": "CsCl-type RuSi(110)", "about": "Part of a network of reactions for the thermal atomic layer deposition of RuSi on itself. The slab was cut from the crystal at rev-vdW-DF2's lattice (a = 2.931 Å), and is 6.3 Å thick, with its lowest 50% of atoms held and Ru and Si outermost. In rev-vdW-DF2 it had the lowest surface energy of 8 endings of 5 low-index faces that aren't polar, each in its smallest cell, at chemical potentials midway between those of the film's equilibria with its two neighbouring solids. In rev-vdW-DF2's tests of this slab with Cl, CO and an adatom, a finer k-mesh than the energies' moved an energy of adsorption by up to 0.03 eV (1.5%), a wider cell (where the site was the same) by 0.02 eV (1.1%), and more held layers by 0.04 eV (2.2%), where the percentages are of those energies' mean size. The film is taken to be this form of the crystal, though it may grow in another, or be amorphous.", "method": "Plane-wave PAW DFT in our DFT code. rev-vdW-DF2 made the structures and vibrations, from starts that learned potentials proposed, and r²SCAN+rVV10, optB88-vdW and RPBE are single points on those structures. optB88-vdW is close kin to rev-vdW-DF2, so their agreement shows little, and RPBE has no dispersion, so it binds large fragments too weakly. A star marks what is adsorbed. Each fragment is alone in its cell on a clean face, where a film that grows is crowded and rough. Energies are electronic, with no zero-point energy unless they say so. The slab is Ru32Si32, with its lowest 32 atoms held, in a cell of 0.97 nm² by 22.5 Å, with a dipole correction. Its k-mesh is 2×2 shifted for structures and 3×3 for energies, which are extrapolated from a Gaussian smearing of 0.2 eV. Each energy had a search for lower electronic states. rev-vdW-DF2's also tested for a magnet, and the other methods have spin only where it found one. Wavenumbers are with the slab held still, so by the reduced mass the stretch of a bond to one of its atoms is too low, by up to about half where that atom is much the lighter. Reactants and products are each at their lowest found, and apart, from runs that aren't among those timed here. Atoms count as bonded within 1.22 times the sum of their covalent radii plus 0.1 Å, and hollows of different stacking aren't told apart.", "search": "The learned potential PET-MAD began 18 scans and 40 guesses with the bonds half made, and refined the lowest, which it also tried at 24 other places. Another learned potential climbed from 32 copies of the lowest tops. DFT tried 2 of the lowest paths, and a lower one may exist. Moves between sites and conformers are taken to be faster than the step. One calculator jumped between all these structures, which is the likely cause of any warning on its trajectory's energy.", "known_errors": ["Against 15 barriers of small molecules on Ru, Rh, Ir and NiAl, derived from measurements (three are those of functionals that match molecular beams, one of them RPBE), the mean absolute error was 0.41 eV (46% of the mean size) in rev-vdW-DF2, 0.50 (55%) in r²SCAN+rVV10, 0.35 (39%) in optB88-vdW and 0.16 (18%) in RPBE. On average rev-vdW-DF2 put the 7 from the gas 0.56 eV (77%) too low, the 5 splittings on the surface 0.29 eV (31%) too low and the 3 recombinations 0.28 eV (22%) too high. In rev-vdW-DF2, 29 differences between them of over 0.2 eV (0.87 on average) were 58% off, and 86% had the right sign. So rev-vdW-DF2 missed our pass mark (0.2 eV and 25%, with differences under 50% off and 85% right in sign). RPBE met it. Trends between faces are barely tested. No measured case had a halogen, a precursor or a large ligand, or was on Mo or a silicide.", "A random 162 steps were searched again on PET-MAD alone, about three times as hard and from another seed. In rev-vdW-DF2 its top was over 0.1 eV lower (about 14% of a typical barrier) in 24, and that much higher in 11. Only 10 of the lower ones were converged saddles that lead to the products, and those were at most 0.5 eV lower.", "As a test of the program alone, VASP made r²SCAN+rVV10 single points on the same structures for 1099 steps of smaller fragments without spin. Its barriers differed from our DFT code's by a mean 0.004 eV (0.6% of their mean size), and by at most 0.03."], "outcome": "The top is a saddle that was converged on DFT's forces, with a negative curvature along its mode. DFT relaxations from its two sides gave the structures before and after it. Those could stop at 0.05 eV/Å, so either may be a shelf and no true minimum.", "top_above_the_reactants_eV": {"rev-vdW-DF2": 1.26, "r²SCAN+rVV10": 1.33, "optB88-vdW": 1.44, "RPBE": 1.46, "range": "0.20 eV, 15% of their mean size (0.18 eV without RPBE)"}, "reaction_energy_eV": {"rev-vdW-DF2": 0.42, "r²SCAN+rVV10": 0.32, "optB88-vdW": 0.56, "RPBE": 0.7, "range": "0.38 eV, 76% of their mean size (0.24 eV without RPBE)", "signs": "agree"}, "rates": {"about": "By transition-state theory, at kT/h over the highest in free energy of the top and the two sides, with no tunnelling, diffusion or count of equivalent paths. Where two fragments meet, a constant is per site, and is to be multiplied by both coverages. The adsorbate's atoms vibrate harmonically on a rigid slab, with imaginary modes and those under 50 cm⁻¹ raised to that, which understates the entropy of what is loosely bound.", "°C": [200, 300, 400], "forward": {"rev-vdW-DF2_zero_point_change_to_the_top_eV": -0.19, "rev-vdW-DF2_prefactor_over_the_top_at_300_°C_per_s": "6.3e+12", "log10_rate_constant_per_s": {"rev-vdW-DF2": [1.3, 3.4, 4.9], "r²SCAN+rVV10": [0.6, 2.8, 4.4], "optB88-vdW": [-0.6, 1.8, 3.6], "RPBE": [-0.8, 1.6, 3.4], "range": [2.1, 1.8, 1.5], "range_without_RPBE": [1.9, 1.6, 1.3]}}, "backward": {"rev-vdW-DF2_zero_point_change_to_the_top_eV": -0.04, "rev-vdW-DF2_prefactor_over_the_top_at_300_°C_per_s": "3.0e+13", "log10_rate_constant_per_s": {"rev-vdW-DF2": [4.9, 6.5, 7.6], "r²SCAN+rVV10": [3.1, 5.0, 6.3], "optB88-vdW": [4.5, 6.1, 7.3], "RPBE": [5.7, 7.1, 8.1], "range": [2.6, 2.1, 1.8], "range_without_RPBE": [1.8, 1.5, 1.3]}}}, "in_rev-vdW-DF2": {"apart": {"cyclo[C(CHCH2)CHCHCHCH]*": "C to 1 Ru (×4)", "cyclo[C(CCH2)CHCHCHCH]*": "C to 1 Ru (×5); C to 1 Ru and 1 Si; C to 1 Si", "H*": "H to 1 Ru"}, "along_the_path": {"before": {"eV_against_the_top_on_the_structures_mesh": -1.27, "parting_C4–H5_Å": 1.1, "bonded": "C to 1 Ru (×4)"}, "top": {"eV_against_the_top_on_the_structures_mesh": 0.0, "parting_C4–H5_Å": 1.74, "bonded": "C to 1 Ru (×4); C to 2 Ru and 1 Si; H to 1 Ru; C to 1 Si"}, "after": {"eV_against_the_top_on_the_structures_mesh": -0.1, "parting_C4–H5_Å": 2.38, "bonded": "C to 1 Ru (×5); C to 2 Ru and 1 Si; H to 1 Ru; C to 1 Si"}}, "at_the_top": {"bonds_to_the_slab_Å": {"C1–Ru(s)": [2.22], "C4–Ru(s)": [2.16, 2.45], "C4–Si(s)": [2.29], "H5–Ru(s)": [1.65], "C6–Si(s)": [2.18], "C7–Ru(s)": [2.38], "C9–Ru(s)": [2.33], "C11–Ru(s)": [2.44]}, "own_bonds_Å": {"C1–C4": 1.43, "C4–C6": 1.46, "C6–C7": 1.47, "C7–C9": 1.42, "C9–C11": 1.47, "C6–C13": 1.46, "C11–C13": 1.41}, "bader_charge_e": -0.81, "bader_charges_e": {"C1": -0.12, "C4": -0.27, "C6": -0.26, "C7": -0.12, "C9": -0.11, "C11": -0.1, "C13": -0.09}, "work_function_eV": {"clean": 5.14, "with_it": 4.29}, "d_band_centre_of_the_bonded_atoms_when_clean_eV": -1.33, "largest_move_of_a_slab_atom_Å": 0.28, "wavenumbers_cm-1": "650i 105 119 145 205 244 267 290 346 418 466 471 553 568 651 726 735 769 779 821 858 891 895 966 1013 1024 1041 1123 1174 1249 1283 1316 1366 1389 1437 1827 2998 3072 3092 3116 3127 3134", "structure_Å": "C1 0.00 0.00 2.08; H2 0.81 0.35 2.72; H3 -0.97 0.41 2.35; C4 0.05 -1.37 1.67; H5 -1.49 -2.18 1.76; C6 1.19 -2.20 2.03; C7 1.24 -3.67 2.04; H8 0.39 -4.28 2.32; C9 2.60 -4.07 2.20; H10 2.91 -5.02 2.61; C11 3.42 -2.85 2.29; H12 4.44 -2.84 2.67; C13 2.56 -1.74 2.25; H14 2.85 -0.72 2.48; Ru(s) 0.33 0.31 -0.09; Si(s) 1.27 -2.08 -0.14; Ru(s) -1.34 -1.99 0.13; Ru(s) 2.09 -4.47 -0.04; Ru(s) 3.76 -2.10 -0.01"}}, "run_times": ["a search for a fragment's poses with the learned potential PET-MAD (78 atoms): 322 s on 16 vCPUs (AMD EPYC).", "a search for a step's saddles with the learned potential PET-MAD (78 atoms): 710 s on 16 vCPUs (AMD EPYC).", "rev-vdW-DF2 search for a saddle and its ends in our DFT code, with the learned potential PET-MAD choosing the steps, 2 runs (78 atoms): 252 to 277 s each on 16 vCPUs (AMD EPYC).", "rev-vdW-DF2 relaxation of a slab in our DFT code (64 atoms): 22 s on 16 vCPUs (AMD EPYC).", "rev-vdW-DF2 single point on a slab in our DFT code, with a search for lower electronic states, 3 runs (64 to 78 atoms): 13 to 217 s each on 16 vCPUs (AMD EPYC, Intel Xeon).", "r²SCAN+rVV10 single point on a slab in our DFT code, with a search for lower electronic states, 2 runs (64 to 78 atoms): 57 to 135 s each on 16 vCPUs (AMD EPYC, Intel Xeon).", "optB88-vdW single point on a slab in our DFT code, with a search for lower electronic states, 2 runs (64 to 78 atoms): 25 to 32 s each on 16 vCPUs (AMD EPYC).", "RPBE single point on a slab in our DFT code, with a search for lower electronic states, 2 runs (64 to 78 atoms): 15 to 27 s each on 16 vCPUs (AMD EPYC).", "searches for saddles and their ends with a learned potential, and not DFT (78 atoms): 6 s on one shared H100.", "rev-vdW-DF2 force constants of an adsorbate by finite differences in our DFT code, 3 runs (78 atoms): 227 to 1,058 s each on 16 vCPUs (AMD EPYC, Intel Xeon)."]}